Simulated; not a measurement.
{"formula": "YBiS3", "space_group": "P2_1/m", "property": "Bader charges", "method": {"name": "r²SCAN+rVV10, with Bader's analysis of the density", "program": "our DFT code", "known_error": "In our tests on over 100 crystals, our DFT code's and VASP's mean charges of an element differed by 0.01 e in the median, and by about 0.3 e at most, in perchlorates, where our DFT code's match a calculation with all the electrons."}, "notes": ["Sites are numbered by element in the order of the structure's list, and are given only where an element's atoms differ by 0.05 e or more.", "A Bader charge is not an oxidation state: in a salt it's usually smaller, and in an alloy it also counts how the atoms share the space.", "Our own script averages the atoms' charges, and gives any maximum of the density on a bond between two like atoms of a non-metal or metalloid to those atoms.", "The values leave out spin–orbit coupling.", "The remaining notes are on the crystal's structure and ground state.", "Without spin–orbit coupling, the gap in r²SCAN+rVV10 of a compound of Pb, Bi or Po can be far wider than the real one, as it is in PbTe and Bi₂Te₃.", "With spin–orbit coupling a gap in r²SCAN+rVV10 is usually too narrow, so it needn't be nearer the real one than the gap without."], "structure": {"cell": {"a": 7.118, "b": 3.995, "c": 9.071, "beta": 90.48}, "sites": [["Y", "2e", 0.0751, 0.25, 0.1959], ["Bi", "2e", 0.4149, 0.25, 0.8017], ["S", "2e", 0.096, 0.25, 0.6577], ["S", "2e", 0.4174, 0.25, 0.3399], ["S", "2e", 0.7824, 0.25, 0.9899]], "relaxed_in": "r²SCAN+rVV10", "starting_structure": "a calculated one from the Alexandria database"}, "values": {"mean_charges_e": {"Y": 2.03, "Bi": 1.33, "S": -1.12}, "charges_of_unlike_sites_e": {"S1": -1.11, "S2": -0.95, "S3": -1.3}, "mean_basin_volumes_Å3": {"Y": 14.7, "Bi": 22.6, "S": 30.5}}, "ground_state": {"method": "r²SCAN+rVV10", "program": "our DFT code", "energy_above_hull_meV_per_atom": 53, "magnetic_order": "none"}, "run_times": {"this_property": ["Our DFT code, r²SCAN+rVV10 single point with Bader charges (10 atoms, 144 k-points): 20 s on 4 vCPUs (AMD EPYC)."]}}